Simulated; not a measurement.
{"formula": "Sr2VN3", "space_group": "Cmcm", "property": "Bader charges", "method": {"name": "r²SCAN, with Bader's analysis of the density", "program": "our DFT code", "known_error": "In our tests on over 100 crystals, our DFT code's and VASP's mean charges of an element differed by 0.01 e in the median, and by about 0.3 e at most, in perchlorates, where our DFT code's match a calculation with all the electrons."}, "notes": ["Sites are numbered by element in the order of the structure's list, and are given only where an element's atoms differ by 0.05 e or more.", "A Bader charge is not an oxidation state: in a salt it's usually smaller, and in an alloy it also counts how the atoms share the space.", "Our own script averages the atoms' charges, and gives any maximum of the density on a bond between two like atoms of a non-metal or metalloid to those atoms.", "The remaining notes are on the crystal's structure and ground state.", "The gap in r²SCAN is typically 20 to 30% too narrow, by our tests."], "structure": {"cell": {"a": 11.397, "b": 6.269, "c": 5.662}, "sites": [["Sr", "8g", 0.15, 0.2712, 0.25], ["V", "4c", 0, 0.8166, 0.25], ["N", "4a", 0, 0, 0], ["N", "8g", 0.1337, 0.6712, 0.25]], "relaxed_in": "r²SCAN", "starting_structure": "a guess, made by putting other elements into a known structure and scaling its cell"}, "values": {"mean_charges_e": {"Sr": 1.49, "V": 1.91, "N": -1.63}, "charges_of_unlike_sites_e": {"N1": -1.59, "N2": -1.65}, "mean_basin_volumes_Å3": {"Sr": 18.6, "V": 8.1, "N": 18.6}}, "ground_state": {"method": "r²SCAN", "program": "our DFT code", "energy_above_hull_meV_per_atom": 84, "magnetic_order": "none"}, "notes_on_the_results": {"notes": ["The remaining notes are on the crystal's structure and ground state.", "The crystal's relaxation began in space group Cmc2_1 with 12 atoms in the primitive cell, and ended within 0.03 Å of the higher symmetry of space group Cmcm.", "The crystal lies 84 meV per atom above another structure of this formula, one from the Materials Project in space group C2/c."]}, "run_times": {"this_property": ["Our DFT code, r²SCAN single point with Bader charges (12 atoms, 200 k-points): 35 s on 4 vCPUs (Intel Xeon)."]}}